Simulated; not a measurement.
{"formula": "CaLaGa3S7", "space_group": "P2_1", "property": "phonon spectrum", "method": {"name": "harmonic phonons by finite displacements in r²SCAN", "program": "The DFT code for the forces and phonopy 4.13 for the interpolation, with our own scripts for the force constants and sums", "known_error": "In our tests of r²SCAN on insulators without moments, the highest optical frequency at Γ, without any longitudinal shift, was typically 1.3% from the measured one (91 crystals) and the entropy at 298 K 1.2% (62), with nine in ten within about 6 and 4%, but one soft polar mode was 30% too low."}, "notes": ["The force constants are from frozen waves at 8 distinct wavevectors, on a superlattice that is at least 12 Å across.", "The LO–TO splitting is from Born charges and ε∞ found by perturbation theory with r²SCAN.", "The optical frequencies at Γ are without the shift of the longitudinal modes.", "The sums over the modes are given whether or not the crystal survives to each temperature, and leave out anharmonicity and thermal expansion.", "An instability between the calculated wavevectors could be missed, as could a weak one to a uniform strain.", "The Debye temperature is that of a Debye spectrum with the same mean frequency, and can lie far from the usual one, which rests on the sound waves.", "The dispersion's lines are in the reciprocal axes of the conventional cell, and run from Γ up to the wave that doubles the primitive cell. A point with * is interpolated, which is least sure for the lowest branches, and can make a real mode imaginary. At ζ = 0 the longitudinal modes have their shift for that direction.", "Wavevectors q are in the reciprocal axes of the conventional cell.", "The remaining notes are on the crystal's structure and ground state.", "The gap in r²SCAN is typically 20 to 30% too narrow, by our tests."], "structure": {"cell": {"a": 6.238, "b": 9.572, "c": 9.63, "beta": 88.98}, "sites": [["Ca", "2a", 0.0386, 0, 0.4218], ["La", "2a", -0.0022, 0.2984, 0.1021], ["Ga", "2a", 0.4534, 0.4969, 0.8986], ["Ga", "2a", 0.4632, 0.7924, 0.5996], ["Ga", "2a", 0.5077, 0.1473, 0.7578], ["S", "2a", 0.184, 0.292, 0.3908], ["S", "2a", 0.1927, 0.0032, 0.1079], ["S", "2a", 0.276, 0.9823, 0.683], ["S", "2a", 0.2497, 0.5739, 0.0856], ["S", "2a", 0.2729, 0.2959, 0.8565], ["S", "2a", 0.2773, 0.7439, 0.4042], ["S", "2a", 0.2954, 0.623, 0.7284]], "relaxed_in": "r²SCAN", "starting_structure": "a calculated one from the Materials Project"}, "values": {"has_imaginary_modes": false, "highest_frequency_cm-1": 437, "optical_frequencies_at_gamma_cm-1": [48, 54, 55, 57, 73, 76, 78, 80, 86, 88, 90, 94, 100, 102, 106, 109, 111, 114, 116, 119, 129, 139, 142, 143, 149, 153, 154, 158, 160, 162, 166, 168, 172, 173, 177, 185, 189, 190, 197, 203, 208, 210, 223, 226, 250, 294, 298, 299, 303, 303, 306, 316, 323, 330, 338, 350, 355, 365, 367, 374, 377, 380, 386, 389, 395, 416, 418, 430, 430], "highest_longitudinal_frequency_at_gamma_cm-1": 432, "frequencies_at_zone_boundary_cm-1": {"q = (0, 0, 1/2)": [30, 34, 46, 51, 54, 59, 66, 72, 74, 77, 80, 83, 91, 92, 93, 98, 103, 105, 108, 109, 114, 122, 124, 125, 127, 136, 139, 145, 151, 151, 154, 158, 164, 165, 166, 170, 178, 185, 191, 193, 201, 204, 204, 209, 218, 226, 236, 245, 296, 297, 300, 302, 309, 310, 319, 321, 332, 334, 358, 363, 366, 372, 374, 378, 382, 386, 389, 402, 413, 421, 430, 434], "q = (0, 1/2, 0)": [32, 32, 46, 46, 53, 53, 69, 69, 76, 76, 86, 86, 92, 92, 97, 97, 101, 101, 108, 108, 116, 116, 123, 123, 135, 135, 145, 145, 150, 150, 156, 156, 160, 160, 172, 172, 177, 177, 191, 191, 200, 200, 204, 204, 226, 226, 245, 245, 297, 297, 302, 302, 306, 306, 321, 321, 334, 334, 359, 359, 371, 371, 374, 374, 384, 384, 397, 397, 415, 415, 432, 432], "q = (0, 1/2, 1/2)": [34, 34, 52, 52, 55, 55, 64, 64, 77, 77, 84, 84, 87, 87, 97, 97, 111, 111, 113, 113, 118, 118, 122, 122, 127, 127, 138, 138, 148, 148, 155, 155, 163, 163, 169, 169, 174, 174, 192, 192, 203, 203, 210, 210, 229, 229, 238, 238, 297, 297, 301, 301, 310, 310, 321, 321, 335, 335, 353, 353, 373, 373, 377, 377, 383, 383, 397, 397, 414, 414, 433, 433], "q = (1/2, 1/2, 1/2)": [37, 37, 50, 50, 64, 64, 73, 73, 79, 79, 85, 85, 92, 92, 97, 97, 98, 98, 107, 107, 119, 119, 125, 125, 132, 132, 140, 140, 147, 147, 154, 154, 162, 162, 176, 176, 177, 177, 184, 184, 196, 196, 208, 208, 215, 215, 232, 232, 295, 295, 302, 302, 308, 308, 319, 319, 335, 335, 352, 352, 374, 374, 384, 384, 391, 391, 404, 404, 411, 411, 421, 421], "q = (1/2, 0, 0)": [43, 48, 54, 58, 62, 65, 66, 66, 68, 77, 77, 84, 89, 92, 94, 97, 100, 103, 107, 114, 115, 116, 116, 124, 124, 137, 144, 144, 149, 151, 155, 156, 163, 164, 170, 176, 180, 182, 184, 195, 198, 199, 207, 210, 216, 218, 221, 228, 293, 296, 300, 302, 305, 310, 313, 325, 334, 337, 350, 354, 363, 366, 385, 388, 391, 394, 394, 404, 412, 417, 418, 437], "q = (1/2, 0, 1/2)": [50, 51, 56, 57, 62, 62, 66, 70, 75, 78, 81, 83, 88, 89, 97, 98, 100, 102, 108, 110, 111, 115, 122, 123, 125, 132, 134, 145, 147, 150, 155, 155, 168, 169, 172, 173, 175, 181, 187, 188, 200, 200, 209, 210, 213, 215, 225, 231, 292, 295, 300, 305, 309, 309, 315, 320, 335, 336, 357, 361, 362, 364, 382, 384, 392, 395, 403, 405, 410, 415, 423, 424], "q = (1/2, 1/2, 0)": [51, 51, 57, 57, 66, 66, 72, 72, 76, 76, 82, 82, 86, 86, 94, 94, 97, 97, 108, 108, 114, 114, 127, 127, 130, 130, 140, 140, 148, 148, 155, 155, 164, 164, 173, 173, 184, 184, 188, 188, 196, 196, 206, 206, 216, 216, 229, 229, 295, 295, 301, 301, 307, 307, 320, 320, 336, 336, 356, 356, 365, 365, 384, 384, 394, 394, 401, 401, 414, 414, 424, 424]}, "dispersion_cm-1": {"(ζ, 0, 0)": {"ζ = 0": [0, 0, 0, 49, 55, 55, 57, 73, 76, 78, 80, 87, 88, 90, 94, 102, 103, 106, 109, 111, 116, 117, 119, 129, 140, 142, 143, 152, 153, 155, 158, 162, 162, 166, 168, 172, 177, 178, 189, 189, 192, 197, 203, 209, 210, 223, 228, 250, 294, 298, 299, 303, 306, 306, 318, 323, 330, 340, 350, 356, 366, 367, 373, 377, 380, 386, 395, 416, 417, 430, 430, 432], "ζ = 1/4*": [25, 29, 47, 53, 62, 64, 69, 72, 73, 75, 77, 82, 86, 89, 95, 101, 101, 103, 107, 109, 112, 114, 117, 121, 133, 141, 144, 148, 150, 156, 159, 160, 163, 169, 170, 173, 178, 183, 187, 190, 193, 194, 205, 208, 219, 220, 223, 239, 295, 295, 300, 303, 305, 308, 316, 324, 331, 338, 350, 355, 364, 367, 381, 384, 386, 387, 392, 411, 415, 424, 425, 435], "ζ = 1/2": [43, 48, 54, 58, 62, 65, 66, 66, 68, 77, 77, 84, 89, 92, 94, 97, 100, 103, 107, 114, 115, 116, 116, 124, 124, 137, 144, 144, 149, 151, 155, 156, 163, 164, 170, 176, 180, 182, 184, 195, 198, 199, 207, 210, 216, 218, 221, 228, 293, 296, 300, 302, 305, 310, 313, 325, 334, 337, 350, 354, 363, 366, 385, 388, 391, 394, 394, 404, 412, 417, 418, 437]}, "(0, ζ, 0)": {"ζ = 0": [0, 0, 0, 48, 54, 55, 57, 73, 77, 78, 82, 86, 88, 91, 94, 100, 103, 106, 109, 111, 114, 116, 119, 129, 139, 142, 143, 149, 153, 154, 159, 160, 163, 168, 168, 173, 177, 179, 185, 190, 190, 200, 207, 208, 219, 226, 243, 250, 298, 298, 299, 303, 305, 306, 316, 323, 332, 338, 355, 361, 365, 373, 374, 377, 386, 389, 394, 395, 417, 418, 430, 431], "ζ = 1/4*": [16, 25, 42, 45, 48, 57, 64, 66, 75, 80, 82, 85, 88, 93, 94, 101, 103, 106, 106, 112, 115, 118, 118, 131, 132, 140, 142, 149, 152, 152, 156, 159, 161, 161, 171, 173, 179, 180, 189, 189, 193, 201, 205, 207, 222, 226, 243, 248, 297, 297, 300, 303, 304, 307, 318, 322, 333, 337, 357, 361, 367, 373, 375, 376, 384, 387, 396, 396, 416, 416, 431, 432], "ζ = 1/2": [32, 32, 46, 46, 53, 53, 69, 69, 76, 76, 86, 86, 92, 92, 97, 97, 101, 101, 108, 108, 116, 116, 123, 123, 135, 135, 145, 145, 150, 150, 156, 156, 160, 160, 172, 172, 177, 177, 191, 191, 200, 200, 204, 204, 226, 226, 245, 245, 297, 297, 302, 302, 306, 306, 321, 321, 334, 334, 359, 359, 371, 371, 374, 374, 384, 384, 397, 397, 415, 415, 432, 432]}, "(0, 0, ζ)": {"ζ = 0": [0, 0, 0, 53, 55, 56, 57, 73, 76, 78, 80, 86, 88, 90, 95, 100, 102, 106, 109, 111, 114, 116, 119, 129, 140, 142, 143, 150, 153, 157, 158, 162, 163, 166, 168, 172, 173, 178, 186, 189, 197, 203, 204, 210, 222, 223, 229, 254, 294, 298, 302, 303, 306, 306, 319, 323, 330, 338, 350, 365, 367, 371, 373, 380, 386, 387, 390, 399, 416, 424, 430, 431], "ζ = 1/4*": [19, 24, 40, 48, 50, 60, 61, 70, 74, 79, 81, 85, 88, 92, 93, 97, 102, 107, 110, 112, 114, 118, 120, 129, 137, 138, 142, 146, 149, 154, 156, 160, 163, 166, 168, 170, 179, 181, 188, 191, 200, 203, 204, 210, 218, 227, 230, 250, 295, 298, 300, 304, 307, 309, 319, 322, 330, 336, 353, 365, 366, 372, 374, 379, 384, 387, 389, 400, 415, 422, 430, 432], "ζ = 1/2": [30, 34, 46, 51, 54, 59, 66, 72, 74, 77, 80, 83, 91, 92, 93, 98, 103, 105, 108, 109, 114, 122, 124, 125, 127, 136, 139, 145, 151, 151, 154, 158, 164, 165, 166, 170, 178, 185, 191, 193, 201, 204, 204, 209, 218, 226, 236, 245, 296, 297, 300, 302, 309, 310, 319, 321, 332, 334, 358, 363, 366, 372, 374, 378, 382, 386, 389, 402, 413, 421, 430, 434]}}, "density_of_states": {"bin_width_cm-1": 25, "percent_of_modes": [0, 4, 8, 10, 10, 8, 9, 7, 6, 3, 0, 3, 8, 3, 6, 7, 5, 2]}, "mean_frequency_cm-1": 207, "mean_frequency_by_element_cm-1": {"Ca": 135, "La": 97, "Ga": 189, "S": 241}, "debye_temperature_of_the_mean_frequency_K": 397, "widest_gap_cm-1": 38, "branch_groups": [{"branches": 48, "range_cm-1": [0, 254], "kinetic_energy_percent": {"S": 48, "Ga": 27, "La": 12, "Ca": 12}}, {"branches": 10, "range_cm-1": [292, 340], "kinetic_energy_percent": {"S": 78, "Ga": 21}}, {"branches": 14, "range_cm-1": [350, 437], "kinetic_energy_percent": {"S": 79, "Ga": 21}}], "zero_point_energy_meV_per_atom": 38.5, "vibrational_free_energy_meV_per_atom": {"50 K": 38, "100 K": 34, "200 K": 17, "298 K": -11, "600 K": -136, "1000 K": -362}, "vibrational_entropy_J_per_K_mol_atoms": {"50 K": 3.7, "100 K": 10.6, "200 K": 22.5, "298 K": 31.1, "600 K": 47.6, "1000 K": 60.1}, "isochoric_heat_capacity_J_per_K_mol_atoms": {"50 K": 6.7, "100 K": 13.6, "200 K": 20.2, "298 K": 22.5, "600 K": 24.3, "1000 K": 24.7}, "isochoric_specific_heat_at_298_K_J_per_g_K": 0.441, "mean_on_site_force_constant_N_per_m": {"Ca": 53, "La": 97, "Ga": 201, "S": 135}, "rms_displacement_along_one_axis_at_298_K_Å": {"Ca": 0.156, "La": 0.105, "Ga": 0.1, "S": 0.119}, "rms_displacement_along_one_axis_at_0_K_Å": {"Ca": 0.065, "La": 0.04, "Ga": 0.044, "S": 0.056}, "rms_displacement_by_axis_at_298_K_Å": {"Ca": {"a": 0.139, "b": 0.146, "c": 0.18}, "La": {"a": 0.104, "b": 0.106, "c": 0.104}, "Ga": {"a": 0.097, "b": 0.103, "c": 0.1}, "S": {"a": 0.108, "b": 0.122, "c": 0.126}}}, "ground_state": {"method": "r²SCAN", "program": "dft", "energy_above_hull_meV_per_atom": 13, "magnetic_order": "none"}, "notes_on_the_results": {"notes": ["The zone's boundary is listed only where a wave doubles the cell. The softest mode there has 39% of its kinetic energy on S, 29% on La and 27% on Ga, and moves the atoms mostly along a. S moves furthest."]}, "run_times": {"this_property": ["r²SCAN single point (24 atoms, 32 k-points): 66 s on 4 vCPUs (Intel Xeon).", "r²SCAN single point, 324 runs: from 8 s (24 atoms, 32 k-points) to 74 s (48 atoms, 16 k-points) on 16 vCPUs, summing to 2.7 h.", "r²SCAN DFPT permittivity and Born charges with their ground state (24 atoms, 24 k-points, further k-points of its own for the field's response): 40 s on 16 vCPUs (AMD EPYC).", "phonopy, phonon spectrum and thermal properties from given force constants (24 atoms): 7 s on 4 vCPUs (AMD EPYC).", "phonopy, phonon density of states from given force constants (24 atoms): 3 s on 4 vCPUs (AMD EPYC).", "phonopy, phonon dispersion from given force constants (24 atoms): 2 s on 4 vCPUs (AMD EPYC).", "Together these used 44 vCPU-hours."]}}